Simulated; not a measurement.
{"formula": "PdAuBr4", "space_group": "P-1", "property": "Bader charges", "method": {"name": "r²SCAN+rVV10, with Bader's analysis of the density", "program": "our DFT code", "known_error": "In our tests on over 100 crystals, our DFT code's and VASP's mean charges of an element differed by 0.01 e in the median, and by about 0.3 e at most, in perchlorates, where our DFT code's match a calculation with all the electrons."}, "notes": ["A Bader charge is not an oxidation state: in a salt it's usually smaller, and in an alloy it also counts how the atoms share the space.", "Our own script averages the atoms' charges, and gives any maximum of the density on a bond between two like atoms of a non-metal or metalloid to those atoms.", "The values leave out spin–orbit coupling.", "The remaining notes are on the crystal's structure and ground state.", "r²SCAN+rVV10 can choose the wrong magnetic order, or give one to a crystal that really has none."], "caution": "The crystal's structure or ground state is in some doubt; see the notes after the results.", "values": {"mean_charges_e": {"Pd": 0.48, "Au": 0.45, "Br": -0.23}, "mean_basin_volumes_Å3": {"Pd": 18.6, "Au": 24.6, "Br": 30.5}}, "structure": {"cell": {"a": 6.987, "b": 7.311, "c": 7.754, "alpha": 109.58, "beta": 100.97, "gamma": 109.78}, "sites": [["Pd", "2i", 0.0182, 0.2712, 0.0434], ["Au", "2i", 0.4183, 0.1479, 0.7742], ["Br", "2i", 0.1118, 0.7806, 0.6981], ["Br", "2i", 0.1768, 0.3417, 0.8044], ["Br", "2i", 0.3179, 0.0209, 0.2108], ["Br", "2i", 0.3401, 0.5632, 0.3138]], "relaxed_in": "r²SCAN+rVV10", "starting_structure": "a calculated one from the Alexandria database"}, "ground_state": {"method": "r²SCAN+rVV10", "program": "our DFT code", "energy_above_hull_meV_per_atom": 50, "magnetic_order": "antiferromagnetic"}, "notes_on_the_results": {"notes": ["The remaining notes are on the crystal's structure and ground state.", "The crystal's relaxation began in space group C2/c with 12 atoms in the primitive cell, and didn't keep that symmetry.", "In r²SCAN+rVV10, a gap as narrow as this crystal's is often half the real one, or less."]}, "run_times": {"this_property": ["Our DFT code, r²SCAN+rVV10 single point with Bader charges (24 atoms, 144 k-points, spin-polarised): 2.7 min on 16 vCPUs (Intel Xeon)."]}}